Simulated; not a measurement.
{"series": "Reduction of Pd(IV) with only water's ligands, at a net charge of q, to Pd(II), with a proton for each electron", "what_changes": "the net charge q, by protons", "about": "These values are gathered from the members' own records, and the series may have further members that aren't given here. A pair of members is compared in the methods that have both. The methods disagree on it if two put it in opposite orders, each by more than any stated margin, and it's otherwise too close to tell if one is within that margin. Signs are counted likewise. A percentage is null where the mean size is within the margin. Agreement between methods doesn't show that they're right.", "quantities": [{"quantity": "standard potential against the hydrogen electrode, in V, with 12 outer waters", "methods_and_checks": ["Single points in def2-TZVPD and SMD water, with any CCSD(T) in a local approximation (DLPNO) and near its basis limit, on B3LYP-D4's structures and vibrations of the lowest forms that a learned potential proposed, at 25 °C. Any CCSD(T) has ωB97M-V's outer waters. All methods share their arrangements, which scatter by about 6 kJ/mol a solute, so small differences between members may be chance. Against 76 potentials that were measured, or follow from measured constants, ωB97M-V's values with 12 outer waters were 0.20 V off on average (34% of their mean size), with a mean error of +0.12. The other methods' average misses were: PBE0-D3(BJ) 0.19, r²SCAN-D4 0.31, CCSD(T) 0.08 (on 12). Between like-charged cases that differ only in the ion or the ligand, the 104 changes were off by 35% of their measured mean size, and 96% of the 83 of 0.2 V or more had the right sign. Within one oxidation state, the 46 changes were off by 14% of their measured mean size, and 100% of the 35 of 0.2 V or more had the right sign. The check of ωB97M-V, whose marks were 0.3 V, 50% and 85%, was passed."], "members": [{"member": "q = +2", "note": "[Pd(OH)₂(H₂O)₄]²⁺ + 2 H⁺ + 2 e⁻ ⇌ [Pd(H₂O)₄]²⁺ + 2 H₂O. Its record lists a doubt.", "ωB97M-V": 1.72, "PBE0-D3(BJ)": 1.63, "r²SCAN-D4": 1.15, "CCSD(T)": 1.58}, {"member": "q = +1", "note": "[Pd(OH)₃(H₂O)₃]⁺ + 2 H⁺ + 2 e⁻ ⇌ [Pd(OH)(H₂O)₃]⁺ + 2 H₂O.", "ωB97M-V": 1.62, "PBE0-D3(BJ)": 1.56, "r²SCAN-D4": 1.1, "CCSD(T)": 1.52}, {"member": "q = 0", "note": "[Pd(OH)₄(H₂O)₂] + 2 H⁺ + 2 e⁻ ⇌ [Pd(OH)₂(H₂O)₂] + 2 H₂O.", "ωB97M-V": 1.59, "PBE0-D3(BJ)": 1.53, "r²SCAN-D4": 1.08, "CCSD(T)": 1.52}, {"member": "q = −1", "note": "[Pd(OH)₅(H₂O)]⁻ + 2 H⁺ + 2 e⁻ ⇌ [Pd(OH)₃(H₂O)]⁻ + 2 H₂O.", "ωB97M-V": 1.5, "PBE0-D3(BJ)": 1.45, "r²SCAN-D4": 1.0, "CCSD(T)": 1.43}, {"member": "q = −2", "note": "[Pd(OH)₆]²⁻ + 2 H⁺ + 2 e⁻ ⇌ [Pd(OH)₄]²⁻ + 2 H₂O.", "ωB97M-V": 1.38, "PBE0-D3(BJ)": 1.33, "r²SCAN-D4": 0.88, "CCSD(T)": 1.32}], "agreement": {"margin": 0.05, "all methods": {"on_each_member's_sign": {"agree": 5, "disagree": 0}, "on_each_pair's_order": {"agree": 8, "disagree": 0, "too_close_to_tell": 2}}, "PBE0-D3(BJ) against ωB97M-V": {"on_each_member's_sign": {"agree": 5, "disagree": 0}, "on_each_pair's_order": {"agree": 9, "disagree": 0, "too_close_to_tell": 1}, "mean_difference": -0.062, "mean_absolute_difference_as_percent_of_the_mean_size": 4.0, "mean_absolute_difference_in_changes_between_members_as_percent_of_their_mean_size": 11.3}, "r²SCAN-D4 against ωB97M-V": {"on_each_member's_sign": {"agree": 5, "disagree": 0}, "on_each_pair's_order": {"agree": 8, "disagree": 0, "too_close_to_tell": 2}, "mean_difference": -0.52, "mean_absolute_difference_as_percent_of_the_mean_size": 33.3, "mean_absolute_difference_in_changes_between_members_as_percent_of_their_mean_size": 20.0}, "CCSD(T) against ωB97M-V": {"on_each_member's_sign": {"agree": 5, "disagree": 0}, "on_each_pair's_order": {"agree": 9, "disagree": 0, "too_close_to_tell": 1}, "mean_difference": -0.088, "mean_absolute_difference_as_percent_of_the_mean_size": 5.6, "mean_absolute_difference_in_changes_between_members_as_percent_of_their_mean_size": 23.8}}}, {"quantity": "standard potential against the hydrogen electrode, in V, with no outer waters", "methods_and_checks": ["Single points in def2-TZVPD and SMD water, with any CCSD(T) in a local approximation (DLPNO) and near its basis limit, on B3LYP-D4's structures and vibrations of the lowest forms that a learned potential proposed, at 25 °C. Each species' form was chosen by ωB97M-V, allowing for outer waters, and so needn't be its lowest without them, or in another method. Against 76 potentials that were measured, or follow from measured constants, ωB97M-V's values with no outer waters were 0.47 V off on average (83% of their mean size), with a mean error of +0.43. The other methods' average misses were: PBE0-D3(BJ) 0.36, r²SCAN-D4 0.27, LC-ωPBE-D3(BJ) 0.44, CCSD(T) 0.29 (on 12). Between like-charged cases that differ only in the ion or the ligand, the 104 changes were off by 29% of their measured mean size, and 99% of the 83 of 0.2 V or more had the right sign. Within one oxidation state, the 46 changes were off by 18% of their measured mean size, and 100% of the 35 of 0.2 V or more had the right sign. The check of ωB97M-V, whose marks were 0.3 V, 50% and 85%, was missed."], "members": [{"member": "q = +2", "note": "[Pd(OH)₂(H₂O)₄]²⁺ + 2 H⁺ + 2 e⁻ ⇌ [Pd(H₂O)₄]²⁺ + 2 H₂O. Its record lists a doubt.", "ωB97M-V": 1.93, "PBE0-D3(BJ)": 1.81, "r²SCAN-D4": 1.33, "LC-ωPBE-D3(BJ)": 1.99, "CCSD(T)": 1.8}, {"member": "q = +1", "note": "[Pd(OH)₃(H₂O)₃]⁺ + 2 H⁺ + 2 e⁻ ⇌ [Pd(OH)(H₂O)₃]⁺ + 2 H₂O.", "ωB97M-V": 1.71, "PBE0-D3(BJ)": 1.6, "r²SCAN-D4": 1.15, "LC-ωPBE-D3(BJ)": 1.77, "CCSD(T)": 1.61}, {"member": "q = 0", "note": "[Pd(OH)₄(H₂O)₂] + 2 H⁺ + 2 e⁻ ⇌ [Pd(OH)₂(H₂O)₂] + 2 H₂O.", "ωB97M-V": 1.66, "PBE0-D3(BJ)": 1.55, "r²SCAN-D4": 1.12, "LC-ωPBE-D3(BJ)": 1.71, "CCSD(T)": 1.58}, {"member": "q = −1", "note": "[Pd(OH)₅(H₂O)]⁻ + 2 H⁺ + 2 e⁻ ⇌ [Pd(OH)₃(H₂O)]⁻ + 2 H₂O.", "ωB97M-V": 1.54, "PBE0-D3(BJ)": 1.43, "r²SCAN-D4": 1.0, "LC-ωPBE-D3(BJ)": 1.59, "CCSD(T)": 1.46}, {"member": "q = −2", "note": "[Pd(OH)₆]²⁻ + 2 H⁺ + 2 e⁻ ⇌ [Pd(OH)₄]²⁻ + 2 H₂O.", "ωB97M-V": 1.42, "PBE0-D3(BJ)": 1.3, "r²SCAN-D4": 0.88, "LC-ωPBE-D3(BJ)": 1.47, "CCSD(T)": 1.36}], "agreement": {"margin": 0.05, "all methods": {"on_each_member's_sign": {"agree": 5, "disagree": 0}, "on_each_pair's_order": {"agree": 9, "disagree": 0, "too_close_to_tell": 1}}, "PBE0-D3(BJ) against ωB97M-V": {"on_each_member's_sign": {"agree": 5, "disagree": 0}, "on_each_pair's_order": {"agree": 9, "disagree": 0, "too_close_to_tell": 1}, "mean_difference": -0.114, "mean_absolute_difference_as_percent_of_the_mean_size": 6.9, "mean_absolute_difference_in_changes_between_members_as_percent_of_their_mean_size": 2.5}, "r²SCAN-D4 against ωB97M-V": {"on_each_member's_sign": {"agree": 5, "disagree": 0}, "on_each_pair's_order": {"agree": 9, "disagree": 0, "too_close_to_tell": 1}, "mean_difference": -0.556, "mean_absolute_difference_as_percent_of_the_mean_size": 33.7, "mean_absolute_difference_in_changes_between_members_as_percent_of_their_mean_size": 11.8}, "LC-ωPBE-D3(BJ) against ωB97M-V": {"on_each_member's_sign": {"agree": 5, "disagree": 0}, "on_each_pair's_order": {"agree": 9, "disagree": 0, "too_close_to_tell": 1}, "mean_difference": 0.054, "mean_absolute_difference_as_percent_of_the_mean_size": 3.3, "mean_absolute_difference_in_changes_between_members_as_percent_of_their_mean_size": 2.5}, "CCSD(T) against ωB97M-V": {"on_each_member's_sign": {"agree": 5, "disagree": 0}, "on_each_pair's_order": {"agree": 9, "disagree": 0, "too_close_to_tell": 1}, "mean_difference": -0.09, "mean_absolute_difference_as_percent_of_the_mean_size": 5.4, "mean_absolute_difference_in_changes_between_members_as_percent_of_their_mean_size": 13.4}}}]}